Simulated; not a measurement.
{"formula": "LaAuSn2", "space_group": "P2_1/m", "property": "Mössbauer parameters", "of": {"nucleus": "197Au"}, "method": {"name": "r²SCAN", "program": "dft", "known_error": "Those of linear gold(I) were 11 to 38% too small, and those of square-planar gold(III) up to 1.9 mm/s off, most of all where the measured one is near zero."}, "notes": ["Spin–orbit coupling is left out, which can move the gradients at and beside Au and Sn. In our tests it moved some heavy elements' by next to nothing, and Bi's in Bi₂Se₃ by over half.", "The line was fitted to shifts from −1.47 to +2.45 mm/s, so one outside that range may be further off.", "The remaining notes are on the crystal's structure and ground state.", "r²SCAN puts grey tin, the reference for Sn, about 0.1 eV per atom too far below white tin, the metal (against the real difference in Mehl et al., arXiv:2010.07168). So a metal's formation energy can be about 0.1 eV too high for each Sn atom, as our fit to measured intermetallics also finds, with a wide scatter. That changes its energy above the hull only where elemental Sn is a competing phase."], "structure": {"cell": {"a": 4.657, "b": 4.653, "c": 10.055, "beta": 101.82}, "sites": [["La", "2e", 0.1147, 0.25, 0.2175], ["Au", "2e", 0.4264, 0.25, 0.6738], ["Sn", "2e", 0.3523, 0.25, 0.9317], ["Sn", "2e", 0.7816, 0.25, 0.4893]], "relaxed_in": "r²SCAN", "starting_structure": "a calculated one from the Alexandria database"}, "values": {"sites": {"Au": {"isomer_shift_mm_per_s": null, "quadrupole_splitting_mm_per_s": -1.86, "Vzz_1e21_V_per_m2": -17.2, "asymmetry": 0.35, "Vzz_axis": "at 17° to its shortest bond (to Sn)"}}}, "ground_state": {"method": "r²SCAN", "program": "dft", "energy_above_hull_meV_per_atom": 12, "magnetic_order": "none"}, "notes_on_the_results": {"notes": ["The parameters are for atoms at rest. Velocities are for the γ ray of 77.3 keV. The splitting has the sign of eQVzz, for the ground level's tabulated quadrupole moment Q of +547 mb (Stone, IAEA, INDC(NDS)-0833, 2021).", "At Au the isomer shift comes out as +3.57 mm/s.", "By Löwdin's projections in the DFT code, Au's d orbitals hold 9.61 electrons, and dxy + dx²−y² − (dxz + dyz)/2 − dz² is +0.03, with z along the axis of Vzz. These counts move charge from anions to cations, so they compare only between sites with like neighbours, and to about 0.03 electron. A positive imbalance makes Vzz more positive, but uneven p orbitals, which aren't counted, often outweigh it.", "The isomer shift is against a source in Pt, from the density at the nucleus by a straight line that is fitted to the measured shifts of 12 sites. It misses those by nearly a fifth of their range, so the shift isn't given as a value."]}, "run_times": {"this_property": ["r²SCAN single point with electric field gradients (8 atoms, 1,890 k-points): 78 s on 16 vCPUs (Intel Xeon).", "r²SCAN single point with electric field gradients on a coarser k-mesh as a check (8 atoms, 880 k-points): 2.0 min on 4 vCPUs (Intel Xeon).", "r²SCAN single point (8 atoms, 420 k-points): 16 s on 16 vCPUs (AMD EPYC).", "Together these used 33 vCPU-minutes."]}}